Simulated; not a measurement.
{"formula": "LiMnIn2Cl5", "space_group": "Cmc2_1", "property": "Bader charges", "method": {"name": "r²SCAN+U+rVV10 (U = 1.7 eV on Mn), with Bader's analysis of the density", "program": "our DFT code", "known_error": "In our tests on over 100 crystals, our DFT code's and VASP's mean charges of an element differed by 0.01 e in the median, and by about 0.3 e at most, in perchlorates, where our DFT code's match a calculation with all the electrons."}, "notes": ["Sites are numbered by element in the order of the structure's list, and are given only where an element's atoms differ by 0.05 e or more.", "A Bader charge is not an oxidation state: in a salt it's usually smaller, and in an alloy it also counts how the atoms share the space.", "Our own script averages the atoms' charges, and gives any maximum of the density on a bond between two like atoms of a non-metal or metalloid to those atoms.", "The remaining notes are on the crystal's structure and ground state.", "In our tests on five chlorides and bromides, the gap in r²SCAN with a U was up to 1.5 eV too narrow.", "r²SCAN+U+rVV10 can choose the wrong magnetic order, or give one to a crystal that really has none."], "caution": "The crystal's structure or ground state is in some doubt; see the notes after the results.", "values": {"mean_charges_e": {"Li": 0.9, "Mn": 1.45, "In": 0.8, "Cl": -0.79}, "charges_of_unlike_sites_e": {"Cl1": -0.8, "Cl2": -0.76, "Cl3": -0.79, "Cl4": -0.76, "Cl5": -0.83}, "mean_basin_volumes_Å3": {"Li": 3.6, "Mn": 11.6, "In": 28.6, "Cl": 30.6}}, "structure": {"cell": {"a": 3.817, "b": 17.393, "c": 13.578}, "sites": [["Li", "4a", 0, 0.0493, 0], ["Mn", "4a", 0, 0.2958, 0.4235], ["In", "4a", 0, 0.3632, 0.13], ["In", "4a", 0, 0.3986, 0.7713], ["Cl", "4a", 0, 0.0068, 0.6539], ["Cl", "4a", 0, 0.1517, 0.4439], ["Cl", "4a", 0, 0.1837, 0.0492], ["Cl", "4a", 0, 0.2141, 0.8007], ["Cl", "4a", 0, 0.4462, 0.401]], "relaxed_in": "r²SCAN+U+rVV10 (U = 1.7 eV on Mn)", "starting_structure": "a calculated one from the Alexandria database"}, "ground_state": {"method": "r²SCAN+U+rVV10", "program": "our DFT code", "energy_above_hull_meV_per_atom": 36, "magnetic_order": "antiferromagnetic", "kind_of_order_is_decided_in_this_method": false}, "notes_on_the_results": {"notes": ["The remaining notes are on the crystal's structure and ground state.", "The magnetic order is undecided, since the lowest states are too close to rank with confidence."]}, "run_times": {"this_property": ["Our DFT code, r²SCAN+U+rVV10 single point with Bader charges (18 atoms, 120 k-points, spin-polarised): 39 s on 16 vCPUs (AMD EPYC)."]}}